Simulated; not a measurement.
{"formula": "Pd5Au6Bi", "space_group": "Immm", "property": "relaxed structure and formation energy", "method": {"name": "r²SCAN", "program": "our DFT code", "known_error": "On alloys and other crystals with few anions or none in our tests, it missed measured formation enthalpies by 0.05 eV per atom and volumes by 1.5% on average. Its competing phases and elements may have used any of our builds. Put on one zero, their energies agreed within 0.13 meV per atom in nine of ten, but about one magnetic run in fifty ended in another state."}, "notes": ["A learned potential took the relaxation's first steps, and DFT finished it. No distortion of lower symmetry was looked for, except any that an order of spins or orbitals brings, so the crystal may be unstable against one.", "The values with spin–orbit coupling rest on a further run, with no atom moved. All the others leave it out. In our tests on six compounds, our DFT code and VASP differed by 0.01 eV per atom on average in the coupling's effect on the formation energy.", "The hull is built from a list of measured and predicted phases of these elements, in the same method. Most of those were relaxed by a learned potential and then loosely by DFT, which in a few left the potential's cell as it was.", "In our tests the cohesive energies of 22 transition metals missed by 0.4 eV per atom on average, and a compound carries its elements' errors in proportion.", "Without spin–orbit coupling, which lowers free atoms of Tl, Pb, Bi and Po, the cohesive energy is too high.", "The states at the Fermi level are averaged over about 0.1 eV.", "A label such as Pd1 counts that element's sites, in the structure's order.", "The formation energy is relative to fcc Pd (ferromagnetic in r²SCAN, unlike the real metal; the moments lower that metal by about 10 meV per Pd atom), fcc Au and rhombohedral Bi.", "Our list of phases has no other structure of this formula, so none was compared."], "values": {"formation_energy_eV_per_atom": -0.101, "energy_above_hull_meV_per_atom": 46, "cohesive_energy_eV_per_atom": 3.71, "band_gap_eV": 0.0, "states_at_fermi_level_per_eV_per_atom": 0.31, "unenhanced_sommerfeld_coefficient_mJ_per_K2_per_mol_of_atoms": 0.73, "density_g_per_cm3": 15.52, "volume_Å3_per_atom": 17.14, "magnetic_order": "none", "formation_energy_with_spin_orbit_eV_per_atom": -0.082, "band_gap_with_spin_orbit_eV": 0.0, "states_at_fermi_level_with_spin_orbit_per_eV_per_atom": 0.33, "dimensions_of_bonding": 3, "is_polar": false, "nearest_neighbours_Å": {"Pd–Au": 2.77, "Pd–Bi": 2.81}, "neighbours": {"Pd1": "8 Au (4 at 2.77 and 4 at 2.81 Å) and 4 Pd at 2.99 Å [cuboctahedron]", "Pd2": "2 Bi at 2.81 Å, 8 Au (2 at 2.84, 2 at 2.94 and 4 at 3.02 Å) and 2 Pd at 2.91 Å [cuboctahedron]", "Pd3": "8 Au (2 at 2.81, 4 at 2.83 and 2 at 2.84 Å) and 4 Pd (2 at 2.91 and 2 at 2.99 Å) [cuboctahedron]", "Au1": "6 Pd (2 at 2.77, 2 at 2.81 and 2 at 2.94 Å), 4 Au at 2.94 Å and 2 Bi at 3.08 Å [cuboctahedron]", "Au2": "7 Pd at 2.81 to 3.02 Å, 4 Au (2 at 2.84 and 2 at 2.94 Å) and 1 Bi at 3.00 Å [cuboctahedron]", "Bi": "4 Pd at 2.81 Å and 8 Au (4 at 3.00 and 4 at 3.08 Å) [cuboctahedron]"}, "lowest_mixture_of_other_formulas": [{"formula": "Pd3Au8", "space_group": "C2/m", "share_of_atoms": 0.655, "formation_energy_eV_per_atom": -0.099, "structure_is_from": "Alexandria"}, {"formula": "Pd5Bi2", "space_group": "C2/m", "share_of_atoms": 0.25, "formation_energy_eV_per_atom": -0.256, "structure_is_from": "the Materials Project"}, {"formula": "Pd5Au2Bi", "space_group": "I4/mmm", "share_of_atoms": 0.095, "formation_energy_eV_per_atom": -0.19, "structure_is_from": "Alexandria"}], "energy_above_that_mixture_meV_per_atom": 46}, "structure": {"cell": {"a": 4.174, "b": 8.155, "c": 12.086}, "sites": [["Pd", "2a", 0, 0, 0], ["Pd", "4i", 0, 0, 0.3446], ["Pd", "4j", 0.5, 0, 0.1769], ["Au", "4h", 0, 0.2773, 0.5], ["Au", "8l", 0, 0.234, 0.1711], ["Bi", "2d", 0.5, 0, 0.5]], "relaxed_in": "r²SCAN", "before_relaxation": {"source": "a calculated one from the Alexandria database", "space_group": "Immm", "cell": {"a": 4.205, "b": 8.208, "c": 12.262}, "sites": [["Pd", "2a", 0, 0, 0], ["Pd", "4i", 0, 0, 0.3433], ["Pd", "4j", 0.5, 0, 0.1767], ["Au", "4h", 0, 0.2759, 0.5], ["Au", "8l", 0, 0.2349, 0.1707], ["Bi", "2d", 0.5, 0, 0.5]]}}, "notes_on_the_results": {"notes": ["No lower state came from starting with parallel spins."]}, "run_times": {"relaxation_and_ground_state": ["The learned potential PET-MAD, first guess at the structure, which DFT may not use (12 atoms): 12 s on 4 vCPUs (AMD EPYC).", "Our DFT code, r²SCAN single point, 5 runs (12 atoms): from 9 s (48 k-points, spin-polarised) to 23 s (144 k-points, spin-polarised, light settings) on 4 vCPUs, summing to 86 s.", "Our DFT code, r²SCAN relaxation (12 atoms, 189 k-points, 6 steps): 15 s on 16 vCPUs (Intel Xeon).", "Our DFT code, r²SCAN single point with band energies (12 atoms, 288 k-points, bands at 193 k-points): 26 s on 16 vCPUs (AMD EPYC).", "Our DFT code, r²SCAN single point with density of states (12 atoms, 128 k-points, 1,024-point k-mesh for the density of states): 28 s on 16 vCPUs (Intel Xeon).", "Our DFT code, r²SCAN+SOC single point with density of states (12 atoms, 128 k-points, 1,024-point k-mesh for the density of states): 70 s on 16 vCPUs (Intel Xeon).", "Together these used 44 vCPU-minutes."]}}